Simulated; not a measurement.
{"formula": "Y3Cu", "space_group": "Immm", "property": "orbital make-up of the electronic states", "method": {"name": "r²SCAN, with Löwdin's projections of the states", "program": "our DFT code", "known_error": "In our tests on 61 crystals, our DFT code and VASP agreed within 0.05 eV on a centre and 1 point on a share nine times in ten, but another choice of orbitals often changes a share by 10 to 60% of itself, and typically moves a centre by 0.1 eV, or by 0.3 for an early metal's d and 0.7 for a metal's p."}, "notes": ["Our DFT code projects the states on free atoms' orbitals, made orthogonal by Löwdin's method, and our own script averages over energy, so counts and shares are approximate.", "A shell's centre is the mean energy of the middle 80% of its filled states, over all its element's atoms, and its marks are the means around their 10% and 90% points. Its count includes its share of the bonds, so a formally empty shell has one too.", "Energies are from the Fermi level, and states are counted down to −12 eV, or −17 for Y 4d. A shell may have gaps between its marks, so its centre is a mean and needn't be a level. Weight in a distant band can pull a mark far out, and the centre too.", "Densities of states are of both spins, and are converged to about 5%, except beside narrow peaks and in dips. Those at the Fermi level are averaged over about 0.1 eV, so beside a steep edge they take in its tail.", "The rest of the states lies in shells that aren't named, such as most elements' outer s, or in no orbital, as between the atoms. Most metals' empty p shells aren't projected on, so their neighbours' counts and shares take in part of that weight.", "The d shell of Y is wide enough to take in part of the neighbours' states, so its weight in the filled states and at the Fermi level can be too high."], "values": {"filled_shells": {"Y 4d": {"electrons_per_atom": 2.1, "centre_eV": -1.16, "lower_mark_eV": -3.1, "upper_mark_eV": -0.2}, "Cu 3d": {"electrons_per_atom": 9.7, "centre_eV": -3.12, "lower_mark_eV": -3.3, "upper_mark_eV": -2.8}}, "states_at_the_fermi_level_per_eV_per_atom": 0.91, "mean_states_per_eV_per_atom_in_ranges_from_the_fermi_level": {"−1.5 to 0 eV": 0.91, "−0.3 to 0 eV": 1.11, "0 to 0.3 eV": 0.99, "0 to 1.5 eV": 1.0}, "shares_at_the_fermi_level_percent": {"Y 4d": 83, "Cu 3d": 4, "the rest": 13}, "states_at_the_fermi_level_per_eV_per_atom_of_its_element": {"Y 4d": 1.01, "Cu 3d": 0.15}}, "structure": {"cell": {"a": 3.637, "b": 5.285, "c": 11.248}, "sites": [["Y", "2a", 0, 0, 0], ["Y", "4j", 0.5, 0, 0.3006], ["Cu", "2c", 0.5, 0.5, 0]], "relaxed_in": "r²SCAN", "starting_structure": "a calculated one from the Alexandria database"}, "ground_state": {"method": "r²SCAN", "program": "our DFT code", "energy_above_hull_meV_per_atom": 81, "magnetic_order": "none"}, "notes_on_the_results": {"notes": ["Within 1.5 eV of the Fermi level the density of states, per eV and atom and averaged over about 0.1 eV, is highest (1.36) at +0.40 eV. It stays above half of that from −1.28 to +0.72 eV. Within 1.5 eV of the Fermi level it is lowest (0.40) at −1.45 eV.", "The remaining notes are on the crystal's structure and ground state.", "Another structure of this formula, one from Alexandria in space group Pnma, lies 69 meV per atom below the crystal."]}, "run_times": {"this_property": ["Our DFT code, r²SCAN single point with density of states (4 atoms, 10×10×10 k-mesh, 19×19×19 k-mesh for the density of states): 33 s on 16 vCPUs (Intel Xeon)."]}}